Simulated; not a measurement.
{"formula": "Ba2Ag3GaSn4", "space_group": "P-4m2", "property": "relaxed structure and formation energy", "method": {"name": "r²SCAN", "program": "dft", "known_error": "On alloys and other crystals with few anions or none in our tests, it missed measured formation enthalpies by 0.05 eV per atom and volumes by 1.5% on average. Its competing phases and elements may have used any of our builds. Put on one zero, their energies agreed within 0.13 meV per atom in nine of ten, but about one magnetic run in fifty ended in another state."}, "notes": ["A learned potential took the relaxation's first steps, and DFT finished it. No distortion of lower symmetry was looked for, except any that an order of spins or orbitals brings, so the crystal may be unstable against one.", "The values with spin–orbit coupling rest on a further run, with no atom moved. All the others leave it out.", "The hull is built from a list of measured and predicted phases of these elements, in the same method. Most of those were relaxed by a learned potential and then loosely by DFT, which in a few left the potential's cell as it was.", "In our tests the cohesive energies of 22 transition metals missed by 0.4 eV per atom on average, and a compound carries its elements' errors in proportion.", "The states at the Fermi level are averaged over about 0.1 eV.", "A label such as Ag1 counts that element's sites, in the structure's order.", "The formation energy is relative to bcc Ba, fcc Ag, α-Ga and grey Sn.", "Our list of phases has no other structure of this formula, so none was compared.", "r²SCAN puts grey tin, the reference for Sn, about 0.1 eV per atom too far below white tin, the metal (against the real difference in Mehl et al., arXiv:2010.07168). So a metal's formation energy can be about 0.1 eV too high for each Sn atom, as our fit to measured intermetallics also finds, with a wide scatter. That changes its energy above the hull only where elemental Sn is a competing phase."], "values": {"formation_energy_eV_per_atom": -0.436, "energy_above_hull_meV_per_atom": 8, "cohesive_energy_eV_per_atom": 3.29, "band_gap_eV": 0.0, "states_at_fermi_level_per_eV_per_atom": 0.37, "unenhanced_sommerfeld_coefficient_mJ_per_K2_per_mol_of_atoms": 0.87, "density_g_per_cm3": 7.1, "volume_Å3_per_atom": 26.72, "magnetic_order": "none", "formation_energy_with_spin_orbit_eV_per_atom": -0.437, "band_gap_with_spin_orbit_eV": 0.0, "states_at_fermi_level_with_spin_orbit_per_eV_per_atom": 0.37, "dimensions_of_bonding": 3, "is_polar": false, "nearest_neighbours_Å": {"Ag–Sn": 2.77, "Ga–Sn": 2.83, "Ba–Sn": 3.62}, "neighbours": {"Ba": "8 Sn (4 at 3.62 and 4 at 3.86 Å), 6 Ag (4 at 3.65 and 2 at 3.74 Å) and 2 Ga at 3.74 Å [1 more Sn at 4.42 Å]", "Ag1": "4 Sn at 2.83 Å, 4 Ga at 3.36 Å and 4 Ba at 3.74 Å", "Ag2": "5 Sn (1 at 2.77 and 4 at 2.87 Å) and 4 Ba at 3.65 Å", "Ga": "4 Sn at 2.83 Å, 4 Ag at 3.36 Å and 4 Ba at 3.74 Å", "Sn1 and Sn2": "4 Ag at 2.87 Å, 4 Sn at 3.36 Å and 4 Ba at 3.86 Å [distorted cuboctahedron]", "Sn3": "3 Ag (1 at 2.77 and 2 at 2.83 Å), 2 Ga at 2.83 Å and 4 Ba at 3.62 Å"}, "lowest_mixture_of_other_formulas": [{"formula": "Ba2Ag3Sn5", "space_group": "Ibam", "share_of_atoms": 0.5, "formation_energy_eV_per_atom": -0.437, "structure_is_from": "Alexandria"}, {"formula": "BaAg2Sn2", "space_group": "I4/mmm", "share_of_atoms": 0.375, "formation_energy_eV_per_atom": -0.432, "structure_is_from": "the Materials Project"}, {"formula": "BaGa4", "space_group": "I4/mmm", "share_of_atoms": 0.125, "formation_energy_eV_per_atom": -0.509, "structure_is_from": "the Materials Project"}], "energy_above_that_mixture_meV_per_atom": 8}, "structure": {"cell": {"a": 4.75, "c": 11.842}, "sites": [["Ba", "2g", 0, 0.5, 0.2435], ["Ag", "1a", 0, 0, 0], ["Ag", "2g", 0, 0.5, 0.6363], ["Ga", "1b", 0.5, 0.5, 0], ["Sn", "1c", 0.5, 0.5, 0.5], ["Sn", "1d", 0, 0, 0.5], ["Sn", "2g", 0, 0.5, 0.8704]], "relaxed_in": "r²SCAN", "before_relaxation": {"source": "a calculated one from the Alexandria database", "space_group": "P-4m2", "cell": {"a": 4.814, "c": 11.842}, "sites": [["Ba", "2g", 0, 0.5, 0.2431], ["Ag", "1a", 0, 0, 0], ["Ag", "2g", 0, 0.5, 0.6355], ["Ga", "1b", 0.5, 0.5, 0], ["Sn", "1c", 0.5, 0.5, 0.5], ["Sn", "1d", 0, 0, 0.5], ["Sn", "2g", 0, 0.5, 0.8706]]}}, "notes_on_the_results": {"notes": ["The relaxed crystal is itself among the listed phases, one from Alexandria.", "No lower state came from starting with parallel spins."]}, "run_times": {"relaxation_and_ground_state": ["The learned potential PET-MAD, first guess at the structure, which DFT may not use (10 atoms): 13 s on 4 vCPUs (AMD EPYC).", "r²SCAN single point, 5 runs (10 atoms): from 14 s (128 k-points, light settings) to 30 s (384 k-points) on 4 vCPUs (AMD EPYC), summing to 1.9 min.", "r²SCAN relaxation (10 atoms, 144 k-points, 7 steps): 12 s on 16 vCPUs (AMD EPYC).", "r²SCAN single point with band energies (10 atoms, 196 k-points, bands at 104 k-points): 19 s on 16 vCPUs (AMD EPYC).", "r²SCAN single point with density of states (10 atoms, 72 k-points, 576-point k-mesh for the density of states): 39 s on 4 vCPUs (AMD EPYC).", "r²SCAN+SOC single point with density of states (10 atoms, 72 k-points, 576-point k-mesh for the density of states): 47 s on 16 vCPUs (AMD EPYC).", "Together these used 32 vCPU-minutes."]}}